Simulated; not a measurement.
{"formula": "Rb2AgCaCl5", "space_group": "Cmc2_1", "property": "orbital make-up of the electronic states", "method": {"name": "r²SCAN+rVV10, with Löwdin's projections of the states", "program": "our DFT code", "known_error": "In our tests on 61 crystals, our DFT code and VASP agreed within 0.05 eV on a centre and 1 point on a share nine times in ten, but another choice of orbitals often changes a share by 10 to 60% of itself, and typically moves a centre by 0.1 eV, or by 0.3 for an early metal's d and 0.7 for a metal's p."}, "notes": ["Our DFT code projects the states on free atoms' orbitals, made orthogonal by Löwdin's method, and our own script averages over energy, so counts and shares are approximate.", "A shell's centre is the mean energy of the middle 80% of its filled states, over all its element's atoms, and its marks are the means around their 10% and 90% points. Its count includes its share of the bonds, so a formally empty shell has one too.", "Energies are from the valence-band top, and states are counted down to −12 eV, or −17 for Rb 4p and Cl 3p. A shell may have gaps between its marks, so its centre is a mean and needn't be a level. Weight in a distant band can pull a mark far out, and the centre too.", "The shares of the highest filled and the lowest empty state are means over any states that are degenerate with them. Those within 0.3 eV can differ, since a flatter band nearby can outweigh that state.", "The empty d shell of Ca is projected on for the shares, and not for the counts.", "The d shell of Ca is wide enough to take in part of the neighbours' states, so its weight in the filled states can be too high.", "These states are calculated without spin–orbit coupling, which would split Rb 4p.", "The remaining notes are on the crystal's structure and ground state.", "r²SCAN+rVV10 puts Cu's and Ag's filled d levels too high, so such a compound's gap is typically 1 to 2 eV too narrow, and can close."], "caution": "Some of these results are doubtful; see the notes after them.", "structure": {"cell": {"a": 4.19, "b": 18.1, "c": 13.291}, "sites": [["Rb", "4a", 0, 0.1097, 0], ["Rb", "4a", 0, 0.1326, 0.3832], ["Ag", "4a", 0, 0.4862, 0.2252], ["Ca", "4a", 0, 0.2045, 0.6791], ["Cl", "4a", 0, 0.0566, 0.6322], ["Cl", "4a", 0, 0.2864, 0.0434], ["Cl", "4a", 0, 0.3087, 0.3145], ["Cl", "4a", 0, 0.3551, 0.6889], ["Cl", "4a", 0, 0.4961, 0.9105]], "relaxed_in": "r²SCAN+rVV10", "starting_structure": "a calculated one from the Alexandria database"}, "values": {"filled_shells": {"Rb 4p": {"electrons_per_atom": 6.0, "centre_eV": -9.45, "lower_mark_eV": -9.6, "upper_mark_eV": -9.3}, "Ag 4d": {"electrons_per_atom": 9.9, "centre_eV": -1.74, "lower_mark_eV": -3.4, "upper_mark_eV": -0.5}, "Cl 3p": {"electrons_per_atom": 5.7, "centre_eV": -2.37, "lower_mark_eV": -3.4, "upper_mark_eV": -1.0}}, "shares_within_0.3_eV_of_the_valence_band_top_percent": {"Ag 4d": 50, "Cl 3p": 48, "the rest": 2}, "shares_within_0.3_eV_of_the_conduction_band_bottom_percent": {"Cl 3p": 9, "Ca 3d": 2, "the rest": 89}, "shares_of_the_highest_filled_state_percent": {"Cl 3p": 50, "Ag 4d": 48, "the rest": 1}, "shares_of_the_lowest_empty_state_percent": {"Cl 3p": 6, "Ca 3d": 1, "the rest": 92}}, "ground_state": {"method": "r²SCAN+rVV10", "program": "our DFT code", "energy_above_hull_meV_per_atom": 13, "magnetic_order": "none"}, "notes_on_the_results": {"notes": ["The highest energy at which Rb 4p holds most of the states is −9.28 eV, and the next band begins 5.25 eV above that.", "The rest of the states lies in shells that aren't named, such as most elements' outer s, or in no orbital, as between the atoms. At the conduction-band bottom it is so large that the named shells are a poor description. Most metals' empty p shells aren't projected on, so their neighbours' counts and shares take in part of that weight.", "The remaining notes are on the crystal's structure and ground state.", "The crystal's relaxation moved far from the starting structure."]}, "run_times": {"this_property": ["Our DFT code, r²SCAN+rVV10 single point with density of states, 2 runs (18 atoms, 108 k-points, 980-point k-mesh for the density of states): 3.5 to 4.6 min each on 16 vCPUs (Intel Xeon).", "Of these, the runs added for the analysis of the shells (methods run: r²SCAN+rVV10) used 73 vCPU-minutes.", "Of these, the runs added for the analysis of the band edges (methods run: r²SCAN+rVV10) used 55 vCPU-minutes.", "A calculation may also rest on runs that weren't added for it."]}}